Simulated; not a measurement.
{"formula": "TaPt6In", "space_group": "P4/mmm", "property": "Bader charges", "method": {"name": "r²SCAN, with Bader's analysis of the density", "program": "our DFT code", "known_error": "In our tests on over 100 crystals, our DFT code's and VASP's mean charges of an element differed by 0.01 e in the median, and by about 0.3 e at most, in perchlorates, where our DFT code's match a calculation with all the electrons."}, "notes": ["A Bader charge is not an oxidation state: in a salt it's usually smaller, and in an alloy it also counts how the atoms share the space.", "Our own script averages the atoms' charges, and gives any maximum of the density on a bond between two like atoms of a non-metal or metalloid to those atoms.", "Electrons between the atoms, as in an electride, count as an atom's unless the density has a maximum there.", "The values leave out spin–orbit coupling."], "values": {"mean_charges_e": {"Ta": 1.9, "Pt": -0.5, "In": 1.08}, "mean_basin_volumes_Å3": {"Ta": 11.5, "Pt": 17.1, "In": 13.3}}, "structure": {"cell": {"a": 3.994, "c": 7.979}, "sites": [["Ta", "1a", 0, 0, 0], ["Pt", "1c", 0.5, 0.5, 0], ["Pt", "1d", 0.5, 0.5, 0.5], ["Pt", "4i", 0, 0.5, 0.2382], ["In", "1b", 0, 0, 0.5]], "relaxed_in": "r²SCAN", "starting_structure": "a calculated one from the Alexandria database"}, "ground_state": {"method": "r²SCAN", "program": "our DFT code", "energy_above_hull_meV_per_atom": 0, "magnetic_order": "none"}, "run_times": {"this_property": ["Our DFT code, r²SCAN single point with Bader charges (8 atoms, 648 k-points): 23 s on 4 vCPUs (AMD EPYC)."]}}